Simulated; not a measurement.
{"formula": "CsHSeO3", "space_group": "P-1", "property": "orbital make-up of the electronic states", "method": {"name": "r²SCAN, with Löwdin's projections of the states", "program": "our DFT code", "known_error": "In our tests on 61 crystals, our DFT code and VASP agreed within 0.05 eV on a centre and 1 point on a share nine times in ten, but another choice of orbitals often changes a share by 10 to 60% of itself, and typically moves a centre by 0.1 eV, or by 0.3 for an early metal's d and 0.7 for a metal's p."}, "notes": ["Our DFT code projects the states on free atoms' orbitals, made orthogonal by Löwdin's method, and our own script averages over energy, so counts and shares are approximate.", "A shell's centre is the mean energy of the middle 80% of its filled states, over all its element's atoms, and its marks are the means around their 10% and 90% points. Its count includes its share of the bonds, so a formally empty shell has one too.", "Energies are from the valence-band top, and states are counted down to −12 eV, or −17 for Cs 5p. A shell may have gaps between its marks, so its centre is a mean and needn't be a level. Weight in a distant band can pull a mark far out, and the centre too.", "The shares of the highest filled and the lowest empty state are means over any states that are degenerate with them. Those within 0.3 eV can differ, since a flatter band nearby can outweigh that state.", "The rest of the states lies in shells that aren't named, such as most elements' outer s, or in no orbital, as between the atoms. Most metals' empty p shells aren't projected on, so their neighbours' counts and shares take in part of that weight.", "The empty d shell of Cs isn't projected on, so the other atoms' shares take in part of that weight.", "These states are calculated without spin–orbit coupling, which would split Cs 5p and Se 4p.", "The remaining notes are on the crystal's structure and ground state.", "The gap in r²SCAN is typically 20 to 30% too narrow, by our tests."], "caution": "Some of these results are doubtful; see the notes after them.", "values": {"filled_shells": {"Cs 5p": {"electrons_per_atom": 6.0, "centre_eV": -6.33, "lower_mark_eV": -6.8, "upper_mark_eV": -5.4}, "H 1s": {"electrons_per_atom": 0.4, "centre_eV": -6.53, "lower_mark_eV": -10.9, "upper_mark_eV": -2.5}, "Se 4p": {"electrons_per_atom": 2.2, "centre_eV": -4.51, "lower_mark_eV": -7.5, "upper_mark_eV": -1.5}, "O 2p": {"electrons_per_atom": 4.9, "centre_eV": -2.47, "lower_mark_eV": -6.5, "upper_mark_eV": -0.6}}, "shares_within_0.3_eV_of_the_valence_band_top_percent": {"O 2p": 76, "Se 4p": 11, "the rest": 13}, "shares_within_0.3_eV_of_the_conduction_band_bottom_percent": {"Se 4p": 47, "O 2p": 22, "H 1s": 2, "the rest": 29}, "shares_of_the_highest_filled_state_percent": {"O 2p": 75, "Se 4p": 11, "the rest": 14}, "shares_of_the_lowest_empty_state_percent": {"Se 4p": 45, "O 2p": 20, "H 1s": 3, "the rest": 32}}, "structure": {"cell": {"a": 5.558, "b": 6.149, "c": 7.099, "alpha": 110.33, "beta": 107.21, "gamma": 91.26}, "sites": [["Cs", "2i", 0.136, 0.3601, 0.2644], ["H", "2i", 0.2646, 0.9073, 0.4609], ["Se", "2i", 0.4437, 0.173, 0.8136], ["O", "2i", 0.2624, 0.8508, 0.2044], ["O", "2i", 0.2679, 0.9053, 0.6017], ["O", "2i", 0.3457, 0.3817, 0.7237]], "relaxed_in": "r²SCAN", "starting_structure": "a calculated one from the Open Quantum Materials Database"}, "ground_state": {"method": "r²SCAN", "program": "our DFT code", "energy_above_hull_meV_per_atom": 0, "magnetic_order": "none"}, "notes_on_the_results": {"notes": ["What a shell has below the lowest energy that is counted, as in the 2s bands of N, O and F, is left out, so its count can be short. That limit may run through a band here, so the marks and centres of H 1s may depend on it.", "The highest energy at which Cs 5p holds most of the states is −5.71 eV, and the next band begins 0.60 eV above that."]}, "run_times": {"this_property": ["Our DFT code, r²SCAN single point with density of states (12 atoms, 100 k-points, 990-point k-mesh for the density of states): 20 s on 16 vCPUs (AMD EPYC)."]}}